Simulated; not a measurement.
{"formula": "Yb3P6O6N8", "space_group": "P-3", "property": "effective masses", "method": {"name": "r²SCAN without spin–orbit coupling or phonons, as the bare bands' conductivity masses, averaged over each edge's carriers at 300 K", "program": "The DFT code and BoltzTraP2 26.3.1"}, "notes": ["A carrier's mass is the harmonic mean over directions.", "The distance to the next band is the least at one k-point, among the states within 0.1 eV of the edge.", "A density-of-states mass gives the effective density of states at 300 K, and can lie under the conductivity mass where a band isn't parabolic.", "Spin–orbit coupling on its heavy atoms can change the masses markedly.", "Values are capped at 50 mₑ. A heavier mass is only rough, and the interpolation's noise can make it far too light.", "r²SCAN puts ytterbium's filled 4f states too high, so the holes here may be theirs where a real crystal's aren't.", "The remaining notes are on the crystal's structure and ground state.", "r²SCAN binds trivalent Yb too weakly, by about 0.6 eV for each Yb atom beyond its usual error, and divalent YbCl₂ by 0.4, in our tests against measurement.", "r²SCAN puts ytterbium's filled 4f states too high, so the real gap may be much wider than r²SCAN's.", "The ground state's two gaps alone don't show whether spin–orbit coupling has inverted the bands.", "With spin–orbit coupling a gap in r²SCAN is usually too narrow, unless the bands are inverted, so it needn't be nearer the real one than the gap without."], "caution": "Some of these results are doubtful; see the notes after them.", "structure": {"cell": {"a": 7.231, "c": 5.826}, "sites": [["Yb", "1a", 0, 0, 0], ["Yb", "2d", "1/3", "2/3", 0.1217], ["P", "6g", 0.1777, 0.3968, 0.6164], ["O", "6g", 0.0744, 0.3625, 0.8527], ["N", "2d", "1/3", "2/3", 0.5847], ["N", "6g", 0.0331, 0.333, 0.3883]], "relaxed_in": "r²SCAN", "starting_structure": "a guess, made by putting other elements into another crystal's structure, and relaxing or resizing it with learned potentials"}, "values": {"electron_mass_mₑ": 0.65, "electron_masses_by_direction_mₑ": {"in the ab plane": 0.68, "along c": 0.59}, "electron_density_of_states_mass_mₑ": 0.62, "effective_density_of_conduction_states_at_300_K_per_cm3": 1.2e+19, "conduction_bottom_at": "Γ", "distance_to_the_next_conduction_band_eV": 1.02, "hole_mass_mₑ": "over 50", "hole_masses_by_direction_mₑ": {"in the ab plane": "over 50", "along c": "over 50"}, "hole_density_of_states_mass_mₑ": 37, "effective_density_of_valence_states_at_300_K_per_cm3": 5.7e+21, "valence_top_at": "A", "distance_to_the_next_valence_band_eV": 0.03}, "ground_state": {"method": "r²SCAN", "program": "dft", "energy_above_hull_meV_per_atom": 20, "magnetic_order": "none"}, "notes_on_the_results": {"notes": ["Holes, whose edge lies at A: 2100 mₑ in the ab plane and 180 along c, with a harmonic mean of 470. Their density-of-states mass, with all bands and valleys, is 37.2 mₑ. At the edge's own wavevector, the next band lies 0.05 eV lower. Among the states within 0.1 eV of the edge, that vertical distance falls to about 0.03 eV.", "The gap of these bands, 0.65 eV, is well under HSE06's, 3.15, so their edges may be other states than the real ones, or have other shapes."], "on_the_method": {"known_error": "We have no test on bands as narrow as its holes', whose masses depend strongly on the functional, and whose real carriers often hop as small polarons."}}, "run_times": {"this_property": ["r²SCAN single point with band energies, 5 runs (23 atoms, 96 k-points): from 7 s (bands at 85 k-points) to 16 s (bands at 320 k-points) on 16 vCPUs, summing to 56 s.", "BoltzTraP2, band interpolation and Boltzmann transport (23 atoms, 22 bands, 175 irreducible k-points): 9 s on 4 vCPUs (AMD EPYC).", "Together these used 16 vCPU-minutes."]}}